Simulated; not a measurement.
{"formula": "CuAs2O4", "space_group": "P4_2/mbc", "property": "magnetic ordering temperature, exchange couplings and magnons", "method": {"name": "r²SCAN fit to collinear orders' energies, with a classical Monte Carlo", "program": "The DFT code and UppASD 6.0.2", "known_error": "Our tests had too few crystals with such spins to give its error."}, "notes": ["The couplings are from the energies of collinear orders, with the relaxed crystal held. 11 runs were made, in cells of up to 56 atoms. The k-meshes have 12 to 24 points.", "This fit gave KCuF₃ five times its measured temperature, so with spins on Cu its temperatures may be far too high.", "The Curie–Weiss temperature is much rougher than an ordering temperature, and can have the wrong sign where couplings compete.", "A coupling's neighbours are the number of such pairs that an atom of its first site has, on average.", "With the same couplings, quantum spins S would have mean-field and Curie–Weiss temperatures (S + 1)/S times as large as these classical ones.", "The remaining notes are on the crystal's structure and ground state.", "r²SCAN can choose the wrong magnetic order, or give one to a crystal that really has none."], "caution": "The crystal's structure or ground state is in some doubt; see the notes after the results.", "structure": {"cell": {"a": 8.683, "c": 5.543}, "sites": [["Cu", "4d", 0, 0.5, 0.25], ["As", "8h", 0.1587, 0.2035, 0], ["O", "8g", 0.2047, 0.7047, 0.25], ["O", "8h", 0.1222, 0.4039, 0]], "relaxed_in": "r²SCAN", "starting_structure": "a measured one from the Crystallography Open Database"}, "values": {"curie_temperature_K": 15, "mean_field_temperature_K": 37, "curie_weiss_temperature_K": 37, "model_keeps_the_order": true, "magnon_bandwidth_meV": 49, "spin_wave_stiffness_meV_Å2": 24, "exchange_stiffness_pJ_per_m": 0.09, "mean_spins_with_what_they_induce_μB": {"Cu": 1.0}, "chief_couplings": [{"pair": "Cu–Cu", "distance_Å": 2.77, "neighbours": 2, "J_meV": 5.17}, {"pair": "Cu–Cu", "distance_Å": 5.54, "neighbours": 2, "J_meV": -1.39}, {"pair": "Cu–Cu", "distance_Å": 6.14, "neighbours": 4, "J_meV": 0.01}, {"pair": "Cu–Cu", "distance_Å": 6.74, "neighbours": 8, "J_meV": 0.25}]}, "measured": ["The measured magnetic order is ferromagnetic, at 1.85 K, by magnetometry and heat capacity, on randomly oriented crystals (Caslin et al., arXiv:1401.3400, 2014).", "The measured Curie temperature is 7.4 K, by heat capacity, on randomly oriented crystals (Caslin et al., arXiv:1401.3400, 2014).", "The measured Weiss temperature is 39 K, from the magnetic susceptibility, on randomly oriented crystals (Caslin et al., arXiv:1401.3400, 2014).", "A real order can be non-collinear, or repeat over a longer distance than any of the few arrangements that are calculated.", "A measured Weiss temperature is the intercept of a fit, and depends on the range that is fitted and on the crystal field as well as on the exchange."], "ground_state": {"method": "r²SCAN", "program": "dft", "energy_above_hull_meV_per_atom": 0, "magnetic_order": "ferromagnetic"}, "notes_on_the_results": {"notes": ["They are fitted to E = −Σ J e·e over pairs of unit vectors, so a positive J favours parallel spins. There are 4 couplings, out to 6.7 Å, which take in those of longer bonds. The fit misses the energies by 0.02 meV per spin, where those energies span 12 meV per spin.", "All of one atom's couplings add up to: Cu +9.57 meV.", "In the model this order is stable against every small turn, so no spiral, canting or other order lies lower.", "The magnons are from linear spin-wave theory without anisotropy. Their stiffness is the geometric mean of three principal values that run from 9.0 to 38 meV Å².", "The remaining notes are on the crystal's structure and ground state.", "Without a U, the gap in r²SCAN of a compound with moments on an open d shell can be several times too narrow."]}, "run_times": {"this_property": ["r²SCAN single point, 4 runs (28 atoms, 24 k-points, spin-polarised): 25 to 47 s each on 4 vCPUs (AMD EPYC), summing to 2.2 min.", "r²SCAN single point, 7 runs (56 atoms, spin-polarised): from 16 s (18 k-points) to 32 s (16 k-points) on 16 vCPUs (AMD EPYC), summing to 2.6 min.", "UppASD, classical Heisenberg Monte Carlo temperature scan with the model's ground state and spin waves (4 spins and 32 couplings per cell, supercells of some thousands of spins): 21 s on 16 vCPUs (AMD EPYC).", "Together these used 56 vCPU-minutes."]}}